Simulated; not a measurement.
{"formula": "Cd2Ge2AsP3", "space_group": "C2", "property": "piezoelectric response", "method": {"name": "r²SCAN, from the Berry phases and stresses of strained cells, the Born charges and the vibrations at Γ, at 0 K", "program": "dft", "known_error": "In our tests of r²SCAN on three crystals like wurtzite, d₃₃ was 2 to 20% from the measured one, and a soft crystal's coefficients, or those whose electrons' and atoms' parts largely cancel, can be much further off."}, "notes": ["The coefficients are the independent ones of one domain, in Voigt's notation, with x along a and y in the plane of a and b. e is for a held strain, and d for a free crystal."], "caution": "Some of these results are doubtful; see the notes after them.", "values": {"largest_longitudinal_e_C_per_m2": 0.07, "largest_longitudinal_d_pC_per_N": 0.7, "largest_shear_d_pC_per_N": 2.4, "size_of_hydrostatic_d_pC_per_N": 0.2, "largest_longitudinal_g_mV_m_per_N": 5.4, "largest_thickness_coupling_k2_percent": 0.0, "largest_shear_thickness_coupling_k2_percent": 0.2, "largest_clamped_film_e31f_C_per_m2": 0.14, "largest_harvesting_figure_GPa": 0.2, "e_C_per_m2": {"e14": -0.1, "e16": 0.0, "e21": -0.08, "e22": 0.0, "e23": 0.13, "e25": 0.04, "e34": 0.02, "e36": 0.09}, "d_pC_per_N": {"d14": -2.2, "d16": 0.0, "d21": -0.9, "d22": -0.3, "d23": 1.4, "d25": 0.6, "d34": 0.4, "d36": 1.9}, "elastic_constants_GPa": {"C11": 117, "C12": 54.7, "C13": 37.3, "C22": 106, "C23": 52.9, "C33": 123, "C44": 47.0, "C55": 31.3, "C66": 49.5, "C15": -15.5, "C25": 1.6, "C35": 9.6, "C46": 0.6}}, "structure": {"cell": {"a": 12.36, "b": 5.795, "c": 5.834, "beta": 117.7}, "sites": [["Cd", "4c", 0.1293, 0, 0.871], ["Ge", "4c", 0.1265, 0.4873, 0.3812], ["As", "2a", 0, 0.7148, 0], ["P", "2b", 0, 0.2734, 0.5], ["P", "4c", 0.2496, 0.2396, 0.2847]], "relaxed_in": "r²SCAN", "starting_structure": "a calculated one from the Open Quantum Materials Database"}, "ground_state": {"method": "r²SCAN", "program": "dft", "energy_above_hull_meV_per_atom": 3, "magnetic_order": "none"}, "notes_on_the_results": {"notes": ["The longitudinal e is largest in size along (x, y, z) = (0.10, 0.58, 0.81), at +0.07 C/m². Of that, −0.68 comes from the electrons with the atoms held, and +0.75 from the atoms' shifts.", "A plate's most nearly longitudinal thickness vibration has a coupling k² of under 0.1%, however the plate is cut. A shear thickness vibration's k² is up to 0.2%, with the normal along (x, y, z) = (−0.46, 0.70, 0.55).", "In a film that its substrate holds in the plane, the transverse coefficient e₃₁,f, which is the charge on its faces for a stretch in the plane, is up to 0.14 C/m² in size, with the film's normal along b. The harvesting figure e₃₁,f²/ε is up to 0.2 GPa, with the normal along b, where the film's relative permittivity is 14.0.", "In size, the largest longitudinal d is 0.7 pC/N, along (x, y, z) = (0.03, 0.54, 0.84). The largest voltage coefficient g of a plate with electrodes on its faces, which is d over the free crystal's permittivity, both along its normal, is 5.4 mV m/N, along (x, y, z) = (0.03, 0.54, 0.84). The largest shear coefficient of any cut is 2.4 pC/N in size, with the field along b, and the shear in the plane normal to the field. The hydrostatic coefficient, which is the polarisation that an equal pressure on all sides gives, is 0.2 pC/N in size. For a field along the polar axis, in whichever sense gives the larger result, the least of the three principal strain coefficients is −1.0 pC/N.", "The electrons' and the atoms' parts largely cancel, so e and the figures that follow from it are rough.", "The remaining notes are on the crystal's structure and ground state.", "At its size, the gap in r²SCAN is typically 20 to 40% too narrow, by our tests, and can be under half the real one."]}, "run_times": {"this_property": ["r²SCAN DFPT Γ-point phonons, permittivity and Born charges with their ground state (8 atoms, 128 k-points, 840-point k-mesh for the field's response in a reduced basis): 15 min on 16 vCPUs (Intel Xeon).", "r²SCAN single point with Berry-phase polarisation, 9 runs (8 atoms, 8×8×8 k-mesh): 22 to 68 s each on 16 vCPUs, summing to 6.7 min.", "Together these used 5.9 vCPU-hours."]}}